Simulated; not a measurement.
{"formula": "Tl2AgAlCl6", "space_group": "P-3m1", "property": "electric field gradients and quadrupole couplings", "method": {"name": "r²SCAN+rVV10", "program": "dft", "known_error": "In our tests on 74 crystals, 83 quadrupole couplings of various elements lay typically 10% from the measured ones, and within 25% four times in five, though small ones can be far off."}, "notes": ["The gradients are for atoms at rest. Vzz is the tensor's principal value of largest size. A coupling is the size of eQVzz/h, for the isotope's tabulated quadrupole moment Q (Stone, IAEA, INDC(NDS)-0833, 2021).", "Spin–orbit coupling is left out, which can move the gradients at and beside Tl. In our tests it moved some heavy elements' by next to nothing, and Bi's in Bi₂Se₃ by over half.", "We haven't compared a gradient at Tl with measurement, so the known error doesn't cover it.", "The remaining notes are on the crystal's structure and ground state.", "r²SCAN+rVV10 puts Cu's and Ag's filled d levels too high, so such a compound's gap is typically 1 to 2 eV too narrow, and can close.", "With spin–orbit coupling a gap in r²SCAN+rVV10 is usually too narrow, so it needn't be nearer the real one than the gap without."], "caution": "Some of these results are doubtful; see the notes after them.", "structure": {"cell": {"a": 6.838, "c": 6.527}, "sites": [["Tl", "2d", "1/3", "2/3", 0.3188], ["Ag", "1a", 0, 0, 0], ["Al", "1b", 0, 0, 0.5], ["Cl", "6i", 0.1614, 0.8386, 0.7059]], "relaxed_in": "r²SCAN+rVV10", "starting_structure": "a calculated one from the Alexandria database"}, "values": {"sites": {"Tl": {"Vzz_1e21_V_per_m2": 1.07, "asymmetry": 0.0}, "Ag": {"Vzz_1e21_V_per_m2": -3.05, "asymmetry": 0.0}, "Al": {"Vzz_1e21_V_per_m2": 0.1, "asymmetry": 0.0, "isotope": "27Al", "quadrupole_coupling_size_MHz": 0.354, "highest_NQR_line_MHz": 0.106}, "Cl": {"Vzz_1e21_V_per_m2": 6.86, "asymmetry": 0.82, "Vzz_axis": "towards a neighbouring Al", "isotope": "35Cl", "quadrupole_coupling_size_MHz": 13.5, "highest_NQR_line_MHz": 7.49}}}, "ground_state": {"method": "r²SCAN+rVV10", "program": "dft", "energy_above_hull_meV_per_atom": 39, "magnetic_order": "none"}, "notes_on_the_results": {"notes": ["By Löwdin's projections, Cl's p orbital along the axis of Vzz holds 1.73 electrons, and the two across it 1.86 each on average. These counts move charge from anions to cations, so they compare only between sites with like neighbours, and to about 0.03 electron. In our tests an imbalance of under 0.2 electron followed the gradient poorly.", "Where the asymmetry is near 1, Vzz's sign and axis say little."]}, "run_times": {"this_property": ["r²SCAN+rVV10 single point with electric field gradients (10 atoms, 180 k-points): 25 s on 4 vCPUs (Intel Xeon).", "r²SCAN+rVV10 single point (10 atoms, 180 k-points): 31 s on 4 vCPUs (Intel Xeon).", "Together these used 3.7 vCPU-minutes."]}}